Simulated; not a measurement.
{"fragment": "Ru(C2H5)Cp", "formula": "RuC7H10", "abbreviations": {"Cp": "cyclopentadienyl, C5H5"}, "face": "Ru(10-15)", "about": "Part of a network of reactions for the thermal atomic layer deposition of Ru on itself. The slab was cut from the crystal at rev-vdW-DF2's lattice (a = 2.711, c = 4.276 Å), and is 7.2 Å thick, with its lowest 50% of atoms held. It has narrow (0001) terraces, between steps of both close-packed sorts. In rev-vdW-DF2's tests of this slab with Cl, CO and an adatom, a finer k-mesh than the energies' moved an energy of adsorption by up to 0.01 eV (0.6%), a wider cell (where the site was the same) by 0.01 eV (0.6%), and more held layers by 0.13 eV (7.0%), where the percentages are of those energies' mean size.", "method": "Plane-wave PAW DFT. rev-vdW-DF2 made the structures and vibrations, from starts that learned potentials proposed, and r²SCAN+rVV10, optB88-vdW and RPBE are single points on those structures. optB88-vdW is close kin to rev-vdW-DF2, so their agreement shows little, and RPBE has no dispersion, so it binds large fragments too weakly. A star marks what is adsorbed. Each fragment is alone in its cell on a clean face, where a film that grows is crowded and rough. Energies are electronic, with no zero-point energy unless they say so. The slab is Ru80, with its lowest 40 atoms held, in a cell of 1.35 nm² by 25 Å, with a dipole correction. Its k-mesh is 2×2 shifted for structures and 3×3 for energies, which are extrapolated from a Gaussian smearing of 0.2 eV. Each energy had a search for lower electronic states. rev-vdW-DF2's also tested for a magnet, and the other methods have spin only where it found one. Free molecules and solids were relaxed in rev-vdW-DF2 too, in cells and meshes of their own, and each method has one cutoff for them and the slab. Atoms count as bonded within 1.22 times the sum of their covalent radii plus 0.1 Å, and hollows of different stacking aren't told apart. Wavenumbers are with the slab held still, so by the reduced mass the stretch of a bond to one of its atoms is too low, by up to about half where that atom is much the lighter.", "search": "The learned potential PET-MAD relaxed 112 starts, which were made by docking it at random sites. It then tried 96 changes to the lowest. Another learned potential relaxed 144 more starts. DFT relaxed 5 of the proposed structures.", "known_errors": ["Against 9 binding energies of H, O and small molecules on Ru, Rh and Ir, derived from measurements, the mean absolute error was 0.33 eV (29% of the mean size) in rev-vdW-DF2, 0.49 (43%) in r²SCAN+rVV10, 0.33 (29%) in optB88-vdW and 0.29 (25%) in RPBE. In rev-vdW-DF2, all of them were too strong. RPBE's error is mostly that of NH₃ and two alkanes, which it binds too weakly or not at all. In rev-vdW-DF2, 7 differences between them of over 0.2 eV (0.61 on average) were 25% off, and 100% had the right sign. So rev-vdW-DF2 missed our pass mark (0.2 eV and 25%, with differences under 50% off and 85% right in sign). Trends between faces are barely tested. No measured case had a halogen, a precursor or a large ligand, or was on Mo or a compound.", "In all 26 whole reactions that were checked against tabulated enthalpies (of metal halides, carbonyls and RuO₄), all four methods put the way from the gaseous precursor to the film too far uphill, by a mean 1.6 to 1.9 eV a molecule (47% to 57% of the mean size). Their spread doesn't show this error, and how it's shared among the steps is unknown.", "A random 75 early fragments were searched again, about three times as hard and from another seed. In rev-vdW-DF2 that found a state over 0.1 eV lower (3% of a mean formation energy) in 6 of them, by at most 0.8 eV. The larger ones among them had had about 50 to 65 starts on PET-MAD, where later ones have 112."], "first_starts_that_became_something_else_on_PET-MAD": {"Ru(Cp)* + C2H5*": 2, "RuH(cyclo[CCHCHCHCH])(C2H5)*": 2}, "formation_energy_eV": {"reaction": "Ru(solid) + 7 CH4(g) → Ru(C2H5)(Cp)* + 9 H2(g)", "rev-vdW-DF2": 4.54, "r²SCAN+rVV10": 4.96, "optB88-vdW": 4.64, "RPBE": 7.18, "range": "2.64 eV, 50% of their mean size (0.42 eV without RPBE)", "signs": "agree"}, "in_rev-vdW-DF2": {"bonded": "Ru to 5 Ru; C to 1 Ru (×5); H to 1 Ru", "bonds_to_the_slab_Å": {"Ru1–Ru(s)": [2.48, 2.51, 2.57, 2.64, 2.66], "C2–Ru(s)": [2.37], "H3–Ru(s)": [1.86], "C11–Ru(s)": [2.26], "C13–Ru(s)": [2.28], "C15–Ru(s)": [2.22], "C17–Ru(s)": [2.33]}, "own_bonds_Å": {"Ru1–C2": 2.1, "C2–H3": 1.21, "C2–C5": 1.53, "Ru1–C9": 2.17, "C9–C11": 1.47, "C11–C13": 1.43, "C13–C15": 1.47, "C9–C17": 1.46, "C15–C17": 1.44}, "bader_charge_e": -0.33, "bader_charges_e": {"Ru1": 0.3, "C2": -0.27, "C5": 0.02, "C9": -0.12, "C11": -0.12, "C13": -0.12, "C15": -0.12, "C17": -0.13}, "work_function_eV": {"clean": 4.87, "with_it": 4.17}, "d_band_centre_of_the_bonded_atoms_when_clean_eV": -1.45, "largest_move_of_a_slab_atom_Å": 0.17, "wavenumbers_cm-1": "66 83 96 108 147 167 180 187 192 253 285 291 308 377 449 576 599 609 743 745 758 768 785 863 868 876 929 948 970 972 992 1027 1030 1093 1197 1223 1273 1285 1341 1350 1358 1397 1425 1430 1777 2903 2920 2954 2986 3072 3086 3093 3102 3108", "poses_and_their_eV_above_it_on_the_structures_mesh": [["Ru to 5 Ru; C to 1 Ru (×5); H to 1 Ru", 0.0], ["Ru to 5 Ru; C to 1 Ru (×5); H to 1 Ru; C to 2 Ru", 0.15]], "structure_Å": "Ru1 0.00 0.00 0.55; C2 -1.73 -0.27 1.71; H3 -2.82 -0.28 1.19; H4 -1.85 0.65 2.30; C5 -1.72 -1.53 2.58; H6 -0.95 -1.47 3.36; H7 -1.54 -2.44 1.99; H8 -2.69 -1.67 3.10; C9 1.03 0.24 2.43; H10 0.28 0.25 3.22; C11 1.86 1.42 2.17; H12 1.61 2.41 2.55; C13 3.18 1.00 1.82; H14 4.07 1.61 1.93; C15 3.21 -0.48 1.85; H16 4.12 -1.05 2.02; C17 1.89 -0.92 2.21; H18 1.66 -1.92 2.58; Ru(s) -0.22 1.40 -1.49; Ru(s) 0.08 -1.45 -1.50; Ru(s) -2.29 -0.27 -0.59; Ru(s) 2.05 1.58 -0.07; Ru(s) 2.31 -1.12 -0.08"}, "notes_on_the_results": {"doubts": ["It has a ring that lies on the slab, and holds its Ru by only one carbon, so it's well on the way to splitting."]}, "run_times": ["a search for a fragment's poses with the learned potential PET-MAD (98 atoms): 947 s on 16 vCPUs (AMD EPYC).", "relaxations with a learned potential, and not DFT (98 atoms): 34 s on one shared H100.", "rev-vdW-DF2 relaxation of a slab, 6 runs (80 to 98 atoms): 45 to 693 s each on 16 vCPUs (AMD EPYC, Intel Xeon).", "rev-vdW-DF2 single point on a slab, with a search for lower electronic states, 3 runs (80 to 98 atoms): 31 to 1,347 s each on 16 vCPUs (AMD EPYC, Intel Xeon).", "r²SCAN+rVV10 single point on a slab, with a search for lower electronic states, 2 runs (80 to 98 atoms): 170 to 865 s each on 16 vCPUs (AMD EPYC, Intel Xeon).", "optB88-vdW single point on a slab, with a search for lower electronic states, 2 runs (80 to 98 atoms): 45 to 99 s each on 16 vCPUs (AMD EPYC, Intel Xeon).", "RPBE single point on a slab, with a search for lower electronic states, 2 runs (80 to 98 atoms): 39 to 58 s each on 16 vCPUs (AMD EPYC).", "rev-vdW-DF2 force constants of an adsorbate by finite differences in the DFT code, 3 runs (98 atoms): 754 to 1,407 s each on 16 vCPUs (AMD EPYC, Intel Xeon)."]}